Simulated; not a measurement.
{"formula": "Cu3PSe4", "space_group": "Pmn2_1", "property": "point defect", "of": {"defect": "Sb on Se's site", "site": ["Se", "4b", 0.2427, 0.6639, 0.6168]}, "method": {"name": "r²SCAN supercell at one k-point, searched from several starting structures in PBEsol, corrected for its size, and set against HSE06's band edges", "program": "VASP 6.6.1, with our DFT code for the band edges and the permittivity, and pydefect 0.10.1 for the correction", "known_error": "Twenty-four acceptors' levels were 0.26 eV from measured ones on average, and mostly too deep; formation energies were 0.5 eV off for Schottky and Frenkel pairs, nearly all in halides, and a like calculation of neutral oxygen vacancies was 0.8 eV off."}, "notes": ["Only the nearest neighbours are listed, so longer bonds may be left out.", "The remaining notes are on the crystal's structure and ground state.", "r²SCAN puts Cu's and Ag's filled d levels too high, so such a compound's gap is typically 0.6 to 1.1 eV too narrow, and can close."], "caution": "Some of these results are doubtful; see the notes after them.", "structure": {"cell": {"a": 7.675, "b": 6.668, "c": 6.377}, "sites": [["Cu", "2a", 0, 0.1539, 0], ["Cu", "4b", 0.2465, 0.3242, 0.4897], ["P", "2a", 0, 0.8275, 0.4989], ["Se", "2a", 0, 0.1453, 0.623], ["Se", "2a", 0, 0.8214, 0.1423], ["Se", "4b", 0.2427, 0.6639, 0.6168]], "relaxed_in": "r²SCAN", "starting_structure": "a measured one from the Crystallography Open Database"}, "values": {"host_band_gap_eV": 1.06, "stable_charges": [0, -1], "transition_levels": [{"charges": "0/-1", "above_valence_band_eV": 0.18, "below_conduction_band_eV": 0.88}], "formation_energy_with_fermi_level_at_valence_band_top_eV": {"0": 1.99, "-1": 2.17}, "formation_energy_with_fermi_level_in_mid_gap_eV": 1.64, "growth_for_these_energies": {"favours_the_defect": "most", "chemical_potentials_from_elements_at_0_K_eV": {"Sb": -0.39, "Se": -0.25}, "in_equilibrium_with": ["solid CuSe from our own calculations", "solid CuP₂ from the Materials Project", "solid Cu₃SbSe₄ from the Materials Project"]}, "unpaired_electrons": {"0": 1, "-1": 0}}, "ground_state": {"method": "r²SCAN", "program": "our DFT code", "energy_above_hull_meV_per_atom": 0, "magnetic_order": "none"}, "notes_on_the_results": {"notes": ["Charges from +1 to −1 were calculated, in a supercell of 64 atoms whose images lie 12.0 Å apart. There, at one mean-value k-point, away from Γ, VASP relaxed eight defect structures with PBEsol, and then, with r²SCAN, the best at each charge that the defect held. A relaxation stops, often at its first step in the second functional, once it is predicted to gain under 4 meV more in the first or 8 meV in the second, and that gain is counted. One that runs out of steps may have up to 50 meV left. The size correction (after Kumagai and Oba) uses a static permittivity of 12.3 to 13.1 by axis, from our DFT code's perturbation theory with r²SCAN. That functional gives this crystal a direct gap of only 0.34 eV, so the permittivity is a rough one, from a coarse k-mesh that avoids the points of high symmetry. Of three sites it is on the one that is lowest at a charge of −1, by 0.20 and 0.27 eV in PBEsol. Its other charges were started only there, and on another site its levels may differ.", "Aligned by the mean electrostatic potential, HSE06's valence-band top lies 0.53 eV below r²SCAN's, and its conduction-band bottom 0.20 eV above r²SCAN's, whose gap is 0.34 eV with the supercell's settings. Unless it is said below, a deep level stays put while those edges move, so its depth changes by that edge's shift.", "At a charge of 0 the hole has a wide orbital made of the band's own states, so that hole's energy is counted from the valence-band top, and moves with it from r²SCAN to HSE06.", "At a charge of −1, it has 3 Cu at 2.48 Å and 1 P at 2.48 Å, where Se had 1 P at 2.29 Å and 3 Cu at 2.38 to 2.44 Å. At a charge of 0, with one unpaired electron and 39% of the atoms' spin on one Sb and two Cu, it has 3 Cu at 2.45 to 2.56 Å and 1 P at 2.51 Å, where Se had 1 P at 2.29 Å and 3 Cu at 2.38 to 2.44 Å.", "The following capture's numbers are only for information, and aren't settled, since a carrier has a wide orbital, which so small a cell confines. At a charge of 0 the defect can capture an electron from the conduction-band bottom, which frees 0.88 eV. The atoms then move, by 1.7 amu^½ Å in mass-weighted distance, and give 0.07 eV to phonons, so the emission peaks at 0.81 eV. They relax too little within the cell for the phonons' energy to be told from noise, but by a classical estimate the band is 0.14 eV wide at half its height at 300 K. As it came, that energy is 29 meV, for a Huang–Rhys factor of 2.5, which is only for information. The two states' parabolas cross 2.3 eV up, which is the classical barrier to capture without light. Any error in HSE06's gap passes into these energies.", "Not every starting structure settled in the search for a distortion that traps a hole at a charge of −1, so a lower state at a charge of 0 may have been missed.", "With the Fermi level at the valence-band top, the formation energy is 2.14 eV at a charge of +1. By these runs that charge is never stable, and in a larger cell the defect may not keep it."]}, "run_times": {"this_property": ["Our DFT code, r²SCAN single point (16 atoms, 36 k-points): 10 s on 4 vCPUs (AMD EPYC).", "Our DFT code, HSE06 single point with band energies (16 atoms, 54 k-points, bands at 3 k-points): 4.8 min on 16 vCPUs (AMD EPYC).", "Our DFT code, r²SCAN single point with band energies (16 atoms, 64 k-points, bands at 4 k-points): 28 s on 4 vCPUs (AMD EPYC).", "Our DFT code, r²SCAN DFPT permittivity and Born charges with their ground state (16 atoms, 36 k-points): 5.7 min on 16 vCPUs (AMD EPYC).", "Our DFT code, r²SCAN DFPT Γ-point phonons with their ground state (16 atoms, 36 k-points): 51 min on 16 vCPUs (AMD EPYC).", "pydefect, finite-size charge corrections, 10 runs: 2 s each on 4 vCPUs (AMD EPYC), summing to 20 s.", "Its runs, timed or not, include those on the perfect crystal, and any on an element, but not those behind its hull of competing phases."]}}